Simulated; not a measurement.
{"property": "capture of carriers at a defect's level", "host": "monoclinic HfO₂", "formula": "HfO2", "space_group": "P2_1/c", "defect": "Os on a site of Hf", "symbol": "Os_Hf", "level": "(+1/0)", "series": ["Capture at the levels of Os_Hf in monoclinic HfO₂", "Capture at the (+1/0) level of Os_Hf in monoclinic HfO₂, alone and with a neighbouring defect", "Capture at the (+1/0) level of defects on a site of Hf in monoclinic HfO₂", "Capture at the (+1/0) level of Os on a cation's site, in several hosts"], "method": "Every value is calculated by DFT, and not measured, in our plane-wave PAW DFT code. Each is under its method's name: the screened hybrid HSE06; DD-r²SCAN, which is r²SCAN with a share of 1/ε∞ = 0.22 of unscreened exact exchange; the middle-range hybrid HISS; or plain r²SCAN, whose gap is too narrow. The cell has 144 sites, on r²SCAN's lattice, with one mean-value k-point and smooth cutoffs centred on 510 eV (HSE06 and HISS) and 540 eV (DD-r²SCAN and r²SCAN). Each charge's start came from a search of many sites, shapes and spins in r²SCAN and HSE06. HSE06 relaxed those starts. To find two states that a downhill path joins, one charge's structure is then given the other charge and relaxed. Each method relaxed both states at those spins, and followed each along the line through the minima, with closed shells kept unpolarised. Lower electronic states were searched for at both minima's structures, and not at the other points. The points take a looser SCF tolerance than the default, which moved a test's energy by under 0.2 meV. Where the carrier leaves its orbital on the defect, the difference of the two curves is extended as a straight line. Levels have Kumagai and Oba's correction (Phys. Rev. B 89, 195205), and count from that method's own band edges. The ions beyond the cell are added, as a second vibration that a point charge displaces, to the relaxation energies, Huang–Rhys factors, light, barriers and cross-sections. Cross-sections follow Alkauskas, Yan and Van de Walle (Phys. Rev. B 90, 075202), on each method's anharmonic curves. All take HSE06's electron–phonon coupling with the bands within 26 meV of the edge, uncorrected for the cell's charge, and a point charge's Sommerfeld factor at HSE06's harmonic mean mass. That analysis is by our own code. There is no spin–orbit coupling, dispersion term, vibrational entropy or narrowing of the gap by vibrations.", "lab_check": {"result": "This kind missed most of the marks that were set before it was compared with measurements. Only its levels passed. The figures are HSE06's, mostly for Si, Ge and GaN, and no gate oxide or silicon nitride was checked.", "levels": "Passed in HSE06 and DD-r²SCAN, and missed in the other two. 55 of 57 were found, and missed by 0.13 eV on average (10% of the gap), and by up to 0.67. DD-r²SCAN's missed by 0.13, HISS's by 0.18 and r²SCAN's by 0.28. Differences within a host missed by 0.14 eV, which is 90% of their mean size, though those over 0.2 eV had the right sign in 93% of pairs. The only three in oxides (Ga₂O₃ and ZnO) were all about 0.4 eV too shallow (34 to 71% of their depth). HSE06's gaps of GaN and AlN are 8% too narrow, and the other hybrids' 5 to 16% too wide. Oxides' gaps may be further off.", "relaxation_energies": "Missed. 20 were too large by 0.17 eV on average (53% of the measured mean), as an offset and not a factor, and the other hybrids' were larger still. In GaN about 0.07 eV of that comes from how the measured ones are defined. Changes within a host were good to 28%, and those over 0.1 eV had the right sign in 96% of pairs. Ten phonon energies were 37% too low, largely as they leave out the ions beyond the cell.", "light": "Missed. All 16 energies were too low, by 0.45 eV on average (17%; DD-r²SCAN's missed by 12% and HISS's by 11%) and by up to 1.3 in ZnO, though changes over 0.2 eV within a host all had the right sign. Ten widths in GaN were within 11% on average, but their order was unreliable.", "cross_sections": "Missed badly. 30 of 44 got a value. The 16 that release under three times their relaxation energy were off by a median factor of 10, and by up to 10⁵. The other 14 were off by a median factor of about 6,000, and by up to 10¹⁰ or more, nearly all too low, as were all 7 at attractive centres.", "barriers": "Missed. The cross-sections' own had a value for only 11, which missed by 0.02 eV on average, or as much as their size. Of the 16 classical barriers on the curves, 8 were under 0.1 eV, and the rest were 0.12 to 2.3 eV. So a high barrier or a small cross-section here doesn't show that the real capture is slow."}, "known_error": "A random sample, of 69 levels of 25 defects, was repeated in HSE06 in a cell about twice as large, at one k-point. In gaps over 2 eV the levels moved by 0.3% of the gap on average, the relaxation energies by 1.5% of their mean and the barriers by 5% of theirs. In narrower gaps those were 1.3%, 7% and 27%, the last mostly in a few cases. Cross-sections typically moved under twofold, but at worst by over 10⁵ (in Ge). By the later, fuller set of those repeats, about one in nine distances between the minima, and one in seven Huang–Rhys factors, moved by 10% or more. Searching 26 crossings in all coordinates changed their barriers by about 20% of their mean, and lowered 5 by over 0.1 eV. In a small cell, VASP's HSE06 repeated 172 sums of the two relaxation energies to 0.3% of their mean in the wider gaps, and to 0.5% in the narrower. In one more it ended in another electronic state, and was 55% higher. A barrier that rests on an extended curve is rough. Searching 47 defects again, with three times the random moves, found a state that was over 0.1 eV lower at 5 of their 154 stable charges (3%), all in oxides.", "definitions": "Q is the mass-weighted distance along the straight line from the higher charge's minimum (x = 0) to the lower's (x = 1). A charge's relaxation energy is its energy at the other's structure above its own minimum. Its phonon energy is from the cell's curvature along Q about that minimum, and its Huang–Rhys factor counts the phonons in its relaxation. A barrier on the curves is the least classical energy at which the two states meet, with the carrier at its band's edge. Tunnelling or a crossing off the line can make a real activation energy far lower, and a repulsive centre's field adds to it. Marcus's is (released − λ)²/4λ, for the mean relaxation energy λ, where the two are within twofold. A capture is inverted if it releases more than the final charge's relaxation energy. Light's energies are vertical ones, between the level and that band's edge. They're given where they lie in the gap and both charges keep the carrier on the defect, and don't show that it glows. A width is at half height, for a Gaussian. It takes one vibration along the line for all those in the cell, and so is narrower than they would give wherever soft and stiff ones both take part. A cross-section is for direct capture by many phonons alone, into one final structure, and is the coefficient over √(3kT/m), with the density-of-states mass. It leaves out capture through excited or hydrogen-like states, other vibrations, Auger capture and light, so a real one can be far larger. The carrier is taken to be in its band, though many oxides trap holes by themselves. A host's atom between the sites, with an empty site beside it, has sometimes just swung aside by about 1 Å, with its bonds whole. A small v is a vacancy.", "notes_with_values_in_HSE06_unless_they_name_another_method": ["In this host HSE06 traps a hole with no defect, about 0.11 eV from its band's edge. So a defect binds one only by as much as its level is deeper than that."], "band_gap_eV": {"HSE06": 5.72, "DD-r²SCAN": 6.58, "HISS": 6.58, "r²SCAN": 4.59}, "level_above_valence_band_eV": {"HSE06": 2.66, "DD-r²SCAN": 3.09, "HISS": 3.05, "r²SCAN": 2.09}, "distance_between_the_minima_u½Å": {"HSE06": 1.62, "DD-r²SCAN": 1.61, "HISS": 1.59, "r²SCAN": 1.56}, "longest_move_of_an_atom_Å": {"HSE06": 0.13, "DD-r²SCAN": 0.13, "HISS": 0.13, "r²SCAN": 0.13}, "part_of_each_relaxation_energy_from_ions_beyond_the_cell_eV": 0.28, "states": [{"charge": 1, "net_spin_μB": 3, "structure_in_HSE06": "One Os lies on a 7-fold site of Hf, with 6 O at 1.89 to 2.04 Å.", "relaxation_energy_eV": {"HSE06": 0.82, "DD-r²SCAN": 0.87, "HISS": 0.91, "r²SCAN": 0.75}, "phonon_energy_meV": {"HSE06": 42, "DD-r²SCAN": 44, "HISS": 46, "r²SCAN": 41}, "Huang_Rhys_factor": {"HSE06": 16.0, "DD-r²SCAN": 17.0, "HISS": 17.0, "r²SCAN": 15.0}}, {"charge": 0, "net_spin_μB": 2, "structure_in_HSE06": "One Os lies on a 7-fold site of Hf, with 6 O at 1.94 to 2.16 Å.", "relaxation_energy_eV": {"HSE06": 0.84, "DD-r²SCAN": 0.88, "HISS": 0.92, "r²SCAN": 0.77}, "phonon_energy_meV": {"HSE06": 42, "DD-r²SCAN": 44, "HISS": 46, "r²SCAN": 41}, "Huang_Rhys_factor": {"HSE06": 17.0, "DD-r²SCAN": 17.0, "HISS": 17.0, "r²SCAN": 15.0}}], "electron_capture": {"reaction": "Os_Hf(+1) + e⁻ → Os_Hf(0)", "centre": "attractive", "energy_released_eV": {"HSE06": 3.06, "DD-r²SCAN": 3.49, "HISS": 3.52, "r²SCAN": 2.49}, "barrier_rests_on_an_extended_curve_in": "HSE06, DD-r²SCAN, HISS and r²SCAN", "Marcus's_barrier_eV": {"HSE06": 1.48, "DD-r²SCAN": 1.96, "HISS": 1.86, "r²SCAN": 0.98}, "emitted_light_eV": {"HSE06": 2.21, "DD-r²SCAN": 2.61, "HISS": 2.6, "r²SCAN": 1.72}, "its_width_at_0_K_eV": {"HSE06": 0.51, "DD-r²SCAN": 0.52, "HISS": 0.54, "r²SCAN": 0.49}, "absorbed_light_that_frees_the_carrier_eV": {"HSE06": 3.88, "DD-r²SCAN": 4.36, "HISS": 4.43, "r²SCAN": 3.25}, "doubts_on_the_cross_section": "In HSE06 the capture releases over three times its relaxation energy, where one vibration gives far too little, and other routes usually take over. An attractive centre often captures much faster through its hydrogen-like states.", "direct_multiphonon_cross_section_at_300_K_cm²": {"HSE06": "under 1e-24", "DD-r²SCAN": "under 1e-24", "HISS": "under 1e-24", "r²SCAN": 2e-22}, "in_HSE06": {"coupling_eV_per_u½Å": 0.011, "coupling_taken_at": "Os_Hf(0)", "Sommerfeld_factor_at_300_K": 10.0}}, "hole_capture": {"reaction": "Os_Hf(0) + h⁺ → Os_Hf(+1)", "centre": "neutral", "energy_released_eV": {"HSE06": 2.66, "DD-r²SCAN": 3.09, "HISS": 3.05, "r²SCAN": 2.09}, "Marcus's_barrier_eV": {"HSE06": 1.0, "DD-r²SCAN": 1.4, "HISS": 1.25, "r²SCAN": 0.58}, "emitted_light_eV": {"HSE06": 1.84, "DD-r²SCAN": 2.22, "HISS": 2.15, "r²SCAN": 1.34}, "its_width_at_0_K_eV": {"HSE06": 0.5, "DD-r²SCAN": 0.52, "HISS": 0.53, "r²SCAN": 0.48}, "absorbed_light_that_frees_the_carrier_eV": {"HSE06": 3.51, "DD-r²SCAN": 3.97, "HISS": 3.98, "r²SCAN": 2.86}, "doubts_on_the_cross_section": "In HSE06 the capture releases over three times its relaxation energy, where one vibration gives far too little, and other routes usually take over. The coupling along the line is very weak, as it is where symmetry forbids it, so other vibrations, or a band just past the edge, may carry the capture.", "direct_multiphonon_cross_section_at_300_K_cm²": {"HSE06": "under 1e-24", "DD-r²SCAN": "under 1e-24", "HISS": "under 1e-24", "r²SCAN": 2.7e-23}, "in_HSE06": {"coupling_eV_per_u½Å": 0.0006, "coupling_taken_at": "Os_Hf(+1)", "Sommerfeld_factor_at_300_K": 1.0}}, "agreement_between_methods": {"the_level_lies": {"in the gap's lower half": "HSE06, DD-r²SCAN, HISS and r²SCAN"}, "the_lower_barrier_on_the_curves_is": {"the hole's": "HSE06, DD-r²SCAN, HISS and r²SCAN"}, "the_electron's_capture_is": {"inverted": "HSE06, DD-r²SCAN, HISS and r²SCAN"}, "the_hole's_capture_is": {"inverted": "HSE06, DD-r²SCAN, HISS and r²SCAN"}, "range_of_λ_among_the_hybrids_as_percent_of_its_mean": 9}, "atoms_in_HSE06": {"orbital_that_takes_the_carrier": "By Löwdin's projections at x = 0.5 and one k-point, which can make like atoms differ, it has 71% on Os1 (mostly d), and 1% on the half of the atoms that is furthest from the defect.", "bonds_and_near_distances_that_change_most_Å_from_+1_to_0": ["Hf4–O6 2.440 → 2.291", "O6–Os1 2.043 → 2.162", "O3–Hf3 2.191 → 2.108", "O3–Os1 1.944 → 2.005", "Hf2–O1 2.113 → 2.056", "Hf1–O3 2.221 → 2.165"], "columns": "atom | place at x = 0, in Å from the defect's middle | move to x = 1, in Å | moments at x = 0 and 1, in μB | Bader charges likewise", "nearest_atoms": ["Os1 | 0.00 0.00 0.00 | 0.01 0.01 0.01 | 2.12 1.52 | 2.46 2.09", "O1 | -1.60 -1.00 -0.09 | -0.02 -0.03 0.00 | 0.18 0.10 | -1.18 -1.23", "O2 | -0.68 0.73 -1.66 | -0.02 0.04 -0.01 | 0.10 0.04 | -1.21 -1.24", "O3 | -0.97 1.44 0.88 | -0.03 0.07 0.01 | 0.16 0.08 | -1.21 -1.26", "O5 | 1.56 1.13 -0.67 | 0.04 0.03 -0.05 | 0.08 0.05 | -1.30 -1.33", "O6 | 0.71 -1.18 1.51 | 0.00 -0.11 0.08 | 0.10 0.03 | -1.29 -1.33", "O7 | 1.36 1.30 2.02 | -0.01 -0.04 -0.03 | 0.03 0.04 | -1.36 -1.36", "Hf1 | -0.29 2.22 2.84 | -0.01 -0.01 -0.03 | 0.01 0.01 | 2.77 2.77", "Hf2 | -2.84 -2.54 0.67 | 0.02 0.02 -0.01 | 0.02 0.01 | 2.78 2.77", "Hf3 | -2.77 2.66 0.62 | 0.02 -0.01 0.00 | 0.01 0.01 | 2.78 2.77", "Hf4 | -0.37 -2.92 2.83 | 0.02 0.02 -0.01 | 0.00 0.00 | 2.76 2.77"]}, "curves_in_HSE06": {"columns": "x | Q in u½Å | the cell's energy in eV above its own minimum, of Os_Hf(+1) | of Os_Hf(0). Brackets mark a point that the curve leaves out, as one charge's electrons are changing their state there or before it, and a dash one that wasn't obtained.", "points": ["-2.06 | -3.34 | 2.614 | –", "-1.53 | -2.49 | 1.411 | (3.618)", "-0.51 | -0.82 | 0.145 | 1.274", "0.00 | 0.00 | 0.000 | 0.560", "0.25 | 0.41 | 0.035 | 0.315", "0.50 | 0.81 | 0.137 | 0.140", "0.75 | 1.22 | 0.306 | 0.035", "1.00 | 1.62 | 0.539 | 0.000", "1.50 | 2.43 | 1.199 | 0.140", "2.04 | 3.30 | 2.189 | 0.602", "2.58 | 4.18 | 3.492 | 1.405", "3.14 | 5.09 | 5.168 | 2.610"]}, "host_crystal": {"primitive_cell_Å": ["5.1136 0.0000 -0.0068", "0.0000 5.1816 0.0000", "-0.8647 0.0000 5.2237"], "supercell_matrix": [[-1, 2, -1], [1, 2, 1], [2, -1, -1]], "nearest_image_Å": 12.4, "means_over_directions_in_r²SCAN": {"optical_permittivity": 4.55, "static_permittivity": 17.6, "mean_longitudinal_optical_phonon_meV": 83}, "masses_of_one_band_and_valley_in_HSE06": {"electron": {"density_of_states": 1.6, "harmonic_mean": 1.3}, "hole": {"density_of_states": 3.1, "harmonic_mean": 2.7}}}, "run_times": ["HSE06 relaxation and search for lower electronic states in our DFT code, 3 runs (144 atoms): 28 to 74 s each on one H200.", "HSE06 in our DFT code: both charges' relaxations, the points of both curves, and the searches for lower electronic states (144 atoms): 403 s on one H200.", "HSE06 relaxation of the perfect supercell, and band edges in the primitive cell, in our DFT code (144 atoms): 19 s on one H200.", "HSE06 electron–phonon couplings with the band edges in our DFT code (144 atoms): 212 s on one H200.", "DD-r²SCAN in our DFT code: both charges' relaxations, the points of both curves, and the searches for lower electronic states (144 atoms): 459 s on one H200.", "DD-r²SCAN relaxation of the perfect supercell, and band edges in the primitive cell, in our DFT code (144 atoms): 17 s on one H200.", "HISS in our DFT code: both charges' relaxations, the points of both curves, and the searches for lower electronic states (144 atoms): 519 s on one H200.", "HISS relaxation of the perfect supercell, and band edges in the primitive cell, in our DFT code (144 atoms): 49 s on one H200.", "r²SCAN in our DFT code: both charges' relaxations, the points of both curves, and the searches for lower electronic states (144 atoms): 1,385 s on 32 vCPUs (AMD EPYC).", "r²SCAN relaxation of the perfect supercell, and band edges in the primitive cell, in our DFT code (144 atoms): 20 s on 32 vCPUs (AMD EPYC)."]}